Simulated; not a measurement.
{"formula": "CdMoTeO6", "space_group": "P-42_1m", "property": "relaxed structure and ground state", "method": {"name": "PBEsol", "program": "VASP 6.6.1", "in_general": "The crystal is relaxed with density functional theory in VASP, a plane-wave PAW code, using PBEsol, a GGA functional, with spin. DFT starts from a learned potential's guess (PET-MAD or PET-OMat) where that lies near the starting structure, and from the starting structure too where the guess goes far. A few collinear magnetic orders are tried wherever a moment survives, and the relaxation keeps the starting symmetry unless such an order lowers it. All this is at 0 K, for perfectly ordered crystals, without zero-point energy, spin–orbit coupling, a Hubbard U or long-range dispersion forces. VASP gives the energies, forces and stresses, and our own optimiser moves the atoms and the cell, with the stress corrected for the finite cutoff."}, "structure": {"cell": {"a": 5.265, "c": 9.003}, "sites": [["Cd", "2a", 0, 0, 0], ["Mo", "2c", 0, 0.5, 0.315], ["Te", "2c", 0, 0.5, 0.7371], ["O", "4e", 0.1825, 0.6825, 0.4319], ["O", "4e", 0.2818, 0.7818, 0.786], ["O", "4e", 0.3044, 0.8044, 0.1256]], "relaxed_in": "PBEsol", "starting_structure": "a measured one from the Crystallography Open Database", "before_relaxation": {"space_group": "P-42_1m", "cell": {"a": 5.286, "c": 9.066}, "sites": [["Cd", "2a", 0, 0, 0], ["Mo", "2c", 0, 0.5, 0.314], ["Te", "2c", 0, 0.5, 0.7424], ["O", "4e", 0.1803, 0.6803, 0.4299], ["O", "4e", 0.2821, 0.7821, 0.7872], ["O", "4e", 0.309, 0.809, 0.1231]]}}, "values": {"volume_Å3_per_atom": 13.86, "density_g_per_cm3": 5.75, "formation_energy_eV_per_atom": -1.551, "band_gap_eV": 3.03, "least_direct_gap_eV": 3.18, "magnetic_order": "none"}, "measured": ["Measured at an unlisted temperature: a = 5.286 Å and c = 9.066 Å (Zhao et al., Journal of Materials Chemistry C, 2013; COD 7233205). The relaxed volume is 1.5% smaller. In the measured cell, the relaxed fractional coordinates put every atom within 0.05 Å of its measured place."], "notes_on_the_results": {"notes": ["Relaxed CdMoTeO₆: space group P-42_1m, 18 atoms in the primitive cell, 13.86 Å³ per atom, 5.75 g/cm³", "Neighbours: Cd has 8 O (4 at 2.22 and 4 at 2.69 Å). Mo has 4 O (2 at 1.72 and 2 at 1.86 Å) [MoO₄ tetrahedron, angles 104 to 122°]. Te has 4 O (2 at 1.91 and 2 at 2.14 Å, the nearest two 99° apart). O1 has 1 Mo at 1.72 Å. O2 has 1 Mo at 1.86 Å, 1 Te at 2.14 Å (Mo–O–Te 139°) and 2 Cd at 2.69 Å. O3 has 1 Te at 1.91 Å and 2 Cd at 2.22 Å. The shortest Cd–Cd distance is 3.72 Å and Cd–Mo 3.87 Å.", "The strongest bonds, judged by their lengths, form layers, and the shortest contact between those is O–O at 2.99 Å.", "Formation energy: −1.551 eV per atom, from hcp Cd (space group P6_3/mmc), bcc Mo (space group Im-3m), trigonal Te (space group P3_121) and O₂ molecules.", "Magnetism: no moments survive from a start with parallel spins.", "Band gap (PBEsol): 3.03 eV, indirect, from Γ to a point near k = (0.46, 0.01, 0.5). The least direct gap is 3.18 eV, at a point near k = (0.42, 0.05, 0.5). Here k is in the reciprocal axes of the conventional cell."]}, "run_times": {"this_calculation": ["VASP, PBEsol single point (18 atoms, 18 k-points, spin-polarised, light settings): 42 s on 32 vCPUs (AMD EPYC).", "The learned potential PET-OMat, finite-difference Hessian to precondition DFT's relaxation, 2 runs (18 atoms): 7 to 11 s each on 4 vCPUs (AMD EPYC).", "VASP, PBEsol relaxation, 2 runs (18 atoms): 82 s (18 k-points, 4 steps) and 1.8 min (96 k-points, 3 steps) on 32 vCPUs (Intel Xeon).", "VASP, PBEsol single point with band energies (18 atoms, 36 k-points, bands at 101 k-points): 1.9 min on 32 vCPUs (Intel Xeon).", "Together these used 3.1 vCPU-hours."]}}